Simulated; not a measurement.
{"formula": "Y5Ir4Pd", "space_group": "P4/mmm", "property": "Bader charges", "method": {"name": "r²SCAN, with Bader's analysis of the density", "program": "our DFT code", "known_error": "In our tests on over 100 crystals, our DFT code's and VASP's mean charges of an element differed by 0.01 e in the median, and by about 0.3 e at most, in perchlorates, where our DFT code's match a calculation with all the electrons."}, "notes": ["Sites are numbered by element in the order of the structure's list, and are given only where an element's atoms differ by 0.05 e or more.", "A Bader charge is not an oxidation state: in a salt it's usually smaller, and in an alloy it also counts how the atoms share the space.", "Our own script averages the atoms' charges, and gives any maximum of the density on a bond between two like atoms of a non-metal or metalloid to those atoms.", "Electrons between the atoms, as in an electride, count as an atom's unless the density has a maximum there.", "The values leave out spin–orbit coupling."], "caution": "The crystal's structure or ground state is in some doubt; see the notes after the results.", "structure": {"cell": {"a": 3.379, "c": 17.708}, "sites": [["Y", "1a", 0, 0, 0], ["Y", "2g", 0, 0, 0.1975], ["Y", "2g", 0, 0, 0.394], ["Ir", "2h", 0.5, 0.5, 0.099], ["Ir", "2h", 0.5, 0.5, 0.2984], ["Pd", "1d", 0.5, 0.5, 0.5]], "relaxed_in": "r²SCAN", "starting_structure": "a calculated one from the Alexandria database"}, "values": {"mean_charges_e": {"Y": 1.68, "Ir": -1.76, "Pd": -1.39}, "charges_of_unlike_sites_e": {"Ir1": -1.72, "Ir2": -1.79}, "mean_basin_volumes_Å3": {"Y": 14.0, "Ir": 26.6, "Pd": 25.8}}, "ground_state": {"method": "r²SCAN", "program": "our DFT code", "energy_above_hull_meV_per_atom": 6, "magnetic_order": "ferromagnetic", "kind_of_order_is_decided_in_this_method": false}, "notes_on_the_results": {"notes": ["The remaining notes are on the crystal's structure and ground state.", "The magnetic order is undecided, since the lowest states are too close to rank with confidence. DFT often gives a metal weak moments that the real one lacks, so this one's may not be real.", "Spin–orbit coupling takes the ground state's largest spin moment from 0.22 to 0.15 μB."]}, "run_times": {"this_property": ["Our DFT code, r²SCAN single point with Bader charges (10 atoms, 484 k-points, spin-polarised): 42 s on 16 vCPUs (Intel Xeon)."]}}